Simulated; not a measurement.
{"formula": "C14H14O4", "space_group": "P2_1", "property": "spin–orbit splittings at the band edges", "method": {"name": "r²SCAN with spin–orbit coupling", "program": "dft", "known_error": "In our tests on 11 semiconductors with no atom heavier than tellurium, r²SCAN's split-off energies were typically 5% under the measured ones (in Carrier and Wei, arXiv:cond-mat/0403409), while its gaps are usually too narrow, and its spin splittings have had only one test against measurement (Sakano et al., arXiv:1205.3005)."}, "notes": ["The bands, and so the gap, were made self-consistent with spin–orbit coupling, with no atom moved.", "Coordinates of k are in the reciprocal axes of the conventional cell.", "The remaining notes are on the crystal's structure and ground state.", "In a crystal of molecules, the gap in r²SCAN+rVV10 was typically 35 to 45% narrower than by G₀W₀ in our tests."], "values": {"r²SCAN_gap_without_the_coupling_eV": 3.69, "r²SCAN_gap_with_the_coupling_eV": 3.69, "valence_top_at": "zone-boundary point k = (0.5, 0, −0.5)", "conduction_bottom_at": "zone-boundary point k = (0, 0.5, 0.5)", "valence_spin_splitting_meV": 0, "valence_spin_splitting_coefficient_α_eV_Å": "under 0.05", "conduction_spin_splitting_meV": 0}, "structure": {"cell": {"a": 9.129, "b": 5.851, "c": 10.353, "beta": 92.1}, "sites": [["C", "2a", 0.0053, -0.0036, 0.2962], ["C", "2a", 0.0188, 0.2743, 0.6337], ["C", "2a", 0.1484, 0.2241, 0.0251], ["C", "2a", 0.174, 0.1932, 0.6343], ["C", "2a", 0.2114, 0.0198, 0.9861], ["C", "2a", 0.2166, 0.3518, 0.1235], ["C", "2a", 0.2395, 0.6092, 0.6838], ["C", "2a", 0.2876, 0.3835, 0.6218], ["C", "2a", 0.3441, 0.9484, 0.0424], ["C", "2a", 0.3479, 0.2777, 0.1819], ["C", "2a", 0.414, 0.077, 0.1398], ["C", "2a", 0.4344, 0.8587, 0.3901], ["C", "2a", 0.4344, 0.3277, 0.6916], ["C", "2a", 0.4389, 0.5, 0.8067], ["H", "2a", 0.0475, 0.1248, 0.3657], ["H", "2a", 0.0466, 0.2833, 0.9796], ["H", "2a", 0.0891, 0.9703, 0.225], ["H", "2a", 0.1595, 0.915, 0.9111], ["H", "2a", 0.1673, 0.5096, 0.1558], ["H", "2a", 0.187, 0.0623, 0.5609], ["H", "2a", 0.1914, 0.1093, 0.7287], ["H", "2a", 0.2058, 0.7379, 0.6128], ["H", "2a", 0.3059, 0.4151, 0.5198], ["H", "2a", 0.3313, 0.7808, 0.3509], ["H", "2a", 0.3781, 0.4223, 0.8851], ["H", "2a", 0.3951, 0.7929, 0.009], ["H", "2a", 0.4008, 0.3754, 0.2593], ["H", "2a", 0.4377, 0.1533, 0.7295], ["O", "2a", 0.0838, 0.6656, 0.4134], ["O", "2a", 0.1232, 0.573, 0.7709], ["O", "2a", 0.359, 0.6926, 0.7563], ["O", "2a", 0.4344, 0.9637, 0.4908]], "relaxed_in": "r²SCAN+rVV10", "starting_structure": "a measured one from the Crystallography Open Database"}, "ground_state": {"method": "r²SCAN+rVV10", "program": "dft", "energy_above_hull_meV_per_atom": 233, "magnetic_order": "none"}, "notes_on_the_results": {"notes": ["Without the coupling, neither edge is a threefold level that lies clear of the other bands, so no split-off energy is given.", "Spins at the valence edge: the band's two branches lie within 1 meV of each other. Near the zone-boundary point k = (0.5, 0, −0.5) they have no splitting that is linear in k, or one with a coefficient under 0.05 eV Å.", "Spins at the conduction edge: the band's two branches lie within 1 meV of each other. At the zone-boundary point k = (0, 0.5, 0.5) the level is fourfold, or nearly, so no one linear coefficient describes it.", "The remaining notes are on the crystal's structure and ground state.", "Its volume ends 6% smaller than in the measured structure from which it began. The calculation leaves out thermal and zero-point expansion."]}, "run_times": {"this_property": ["r²SCAN single point, 2 runs (64 atoms): 5 s (18 k-points) and 35 s (72 k-points) on 16 vCPUs.", "r²SCAN single point with band energies, 3 runs (64 atoms, 18 k-points): from 10 s (bands at 24 k-points) to 54 s (bands at 68 k-points) on 16 vCPUs, summing to 1.8 min.", "r²SCAN+SOC single point with band energies (64 atoms, 18 k-points, with a search for the band edges over many further k-points): 76 s on 16 vCPUs (AMD EPYC).", "Together these used 59 vCPU-minutes."]}}